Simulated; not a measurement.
{"formula": "VCr3Mn2", "space_group": "Cm", "property": "Bader charges", "method": {"name": "r²SCAN, with Bader's analysis of the density", "program": "our DFT code", "known_error": "In our tests on over 100 crystals, our DFT code's and VASP's mean charges of an element differed by 0.01 e in the median, and by about 0.3 e at most, in perchlorates, where our DFT code's match a calculation with all the electrons."}, "notes": ["Sites are numbered by element in the order of the structure's list, and are given only where an element's atoms differ by 0.05 e or more.", "A Bader charge is not an oxidation state: in a salt it's usually smaller, and in an alloy it also counts how the atoms share the space.", "Our own script averages the atoms' charges, and gives any maximum of the density on a bond between two like atoms of a non-metal or metalloid to those atoms.", "Electrons between the atoms, as in an electride, count as an atom's unless the density has a maximum there.", "The remaining notes are on the crystal's structure and ground state.", "r²SCAN puts the magnetic metals Cr, Fe and Co too low in energy beside many of their compounds, so one that has been made can seem unstable, most of all where that element is among its competing phases.", "r²SCAN can give a metal moments that are too large, or that the real one lacks, and can choose the wrong order.", "r²SCAN's large moments on Cr or Mn made several metals' volumes over 5% too large in our tests."], "values": {"mean_charges_e": {"V": 0.48, "Cr": 0.0, "Mn": -0.24}, "charges_of_unlike_sites_e": {"Mn1": -0.27, "Mn2": -0.21}, "mean_basin_volumes_Å3": {"V": 12.0, "Cr": 13.5, "Mn": 14.1}}, "structure": {"cell": {"a": 9.036, "b": 4.224, "c": 5.2, "beta": 125.55}, "sites": [["V", "2a", 0, 0, 0], ["Cr", "2a", 0.0007, 0, 0.5005], ["Cr", "2a", 0.3338, 0, 0.9974], ["Cr", "2a", 0.3327, 0, 0.4946], ["Mn", "2a", 0.6649, 0, 0.9997], ["Mn", "2a", 0.6685, 0, 0.5032]], "relaxed_in": "r²SCAN", "starting_structure": "a calculated one from the Alexandria database"}, "ground_state": {"method": "r²SCAN", "program": "our DFT code", "energy_above_hull_meV_per_atom": 71, "magnetic_order": "antiferromagnetic"}, "run_times": {"this_property": ["Our DFT code, r²SCAN single point with Bader charges (12 atoms, 540 k-points, spin-polarised): 62 s on 16 vCPUs (AMD EPYC)."]}}